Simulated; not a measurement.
{"formula": "C8H18BrNO2SZn", "space_group": "P-1", "property": "orbital make-up of the electronic states", "method": {"name": "r²SCAN+rVV10, with Löwdin's projections of the states", "program": "our DFT code", "known_error": "In our tests on 61 crystals, our DFT code and VASP agreed within 0.05 eV on a centre and 1 point on a share nine times in ten, but another choice of orbitals often changes a share by 10 to 60% of itself, and typically moves a centre by 0.1 eV, or by 0.3 for an early metal's d and 0.7 for a metal's p."}, "notes": ["Our DFT code projects the states on free atoms' orbitals, made orthogonal by Löwdin's method, and our own script averages over energy, so counts and shares are approximate.", "A shell's centre is the mean energy of the middle 80% of its filled states, over all its element's atoms, and its marks are the means around their 10% and 90% points. Its count includes its share of the bonds, so a formally empty shell has one too.", "In our tests against measurement (in arXiv:1505.05245 and arXiv:2007.11150), r²SCAN put the d states of Zn and Cd 1.6 to 3.2 eV too high.", "Energies are from the valence-band top, and states are counted down to −12 eV, or −17 for Zn 3d. A shell may have gaps between its marks, so its centre is a mean and needn't be a level. Weight in a distant band can pull a mark far out, and the centre too.", "The shares of the highest filled and the lowest empty state are means over any states that are degenerate with them. Those within 0.3 eV can differ, since a flatter band nearby can outweigh that state.", "The rest of the states lies in shells that aren't named, such as most elements' outer s, or in no orbital, as between the atoms. Most metals' empty p shells aren't projected on, so their neighbours' counts and shares take in part of that weight.", "These states are calculated without spin–orbit coupling, which would split Br 4p.", "The remaining notes are on the crystal's structure and ground state.", "In a crystal of molecules, the gap in r²SCAN+rVV10 was typically 35 to 45% narrower than by G₀W₀ in our tests."], "caution": "Some of these results are doubtful; see the notes after them.", "structure": {"cell": {"a": 7.856, "b": 9.577, "c": 9.791, "alpha": 104.14, "beta": 97.7, "gamma": 106.46}, "sites": [["N", "2i", 0.1247, 0.3337, 0.1977], ["H", "2i", 0.0344, 0.895, 0.8582], ["H", "2i", 0.0564, 0.1663, 0.0024], ["H", "2i", 0.1596, 0.6878, 0.0139], ["H", "2i", 0.177, 0.0598, 0.3544], ["H", "2i", 0.2055, 0.4241, 0.0367], ["H", "2i", 0.2504, 0.7483, 0.8734], ["H", "2i", 0.2423, 0.4863, 0.5506], ["H", "2i", 0.2763, 0.8833, 0.0424], ["H", "2i", 0.2581, 0.2332, 0.4988], ["H", "2i", 0.306, 0.5454, 0.2121], ["H", "2i", 0.3714, 0.5431, 0.4242], ["H", "2i", 0.3881, 0.2543, 0.071], ["H", "2i", 0.4176, 0.1416, 0.4353], ["H", "2i", 0.4013, 0.2482, 0.7648], ["H", "2i", 0.4252, 0.0839, 0.8099], ["H", "2i", 0.4454, 0.8438, 0.3107], ["H", "2i", 0.4908, 0.3735, 0.2493], ["H", "2i", 0.4657, 0.5574, 0.8981], ["Zn", "2i", 0.126, 0.6728, 0.4599], ["C", "2i", 0.0078, 0.8027, 0.9078], ["C", "2i", 0.1088, 0.3695, 0.3357], ["C", "2i", 0.1847, 0.7784, 0.9623], ["C", "2i", 0.2354, 0.505, 0.4446], ["C", "2i", 0.2665, 0.4274, 0.1451], ["C", "2i", 0.2802, 0.1258, 0.4528], ["C", "2i", 0.4294, 0.3714, 0.1416], ["C", "2i", 0.4275, 0.1411, 0.7263], ["O", "2i", 0.0255, 0.719, 0.6335], ["O", "2i", 0.311, 0.8831, 0.5211], ["S", "2i", 0.2445, 0.0182, 0.578], ["Br", "2i", 0.0709, 0.3167, 0.7452]], "relaxed_in": "r²SCAN+rVV10", "starting_structure": "a measured one from the Crystallography Open Database"}, "values": {"filled_shells": {"N 2p": {"electrons_per_atom": 3.4, "centre_eV": -4.97, "lower_mark_eV": -10.9, "upper_mark_eV": -0.3}, "H 1s": {"electrons_per_atom": 0.7, "centre_eV": -5.19, "lower_mark_eV": -9.7, "upper_mark_eV": -3.0}, "Zn 3d": {"electrons_per_atom": 10.0, "centre_eV": -4.81, "lower_mark_eV": -5.8, "upper_mark_eV": -3.2}, "C 2p": {"electrons_per_atom": 3.1, "centre_eV": -4.94, "lower_mark_eV": -7.7, "upper_mark_eV": -2.2}, "O 2p": {"electrons_per_atom": 4.9, "centre_eV": -3.53, "lower_mark_eV": -7.4, "upper_mark_eV": -0.7}, "S 3p": {"electrons_per_atom": 2.7, "centre_eV": -4.8, "lower_mark_eV": -7.0, "upper_mark_eV": -0.9}, "Br 4p": {"electrons_per_atom": 5.7, "centre_eV": -1.04, "lower_mark_eV": -2.8, "upper_mark_eV": -0.4}}, "shares_within_0.3_eV_of_the_valence_band_top_percent": {"C 2p": 38, "N 2p": 20, "Br 4p": 18, "O 2p": 8, "Zn 3d": 5, "H 1s": 3, "S 3p": 1, "the rest": 7}, "shares_within_0.3_eV_of_the_conduction_band_bottom_percent": {"S 3p": 22, "C 2p": 15, "H 1s": 13, "O 2p": 10, "N 2p": 3, "Br 4p": 1, "the rest": 35}, "shares_of_the_highest_filled_state_percent": {"C 2p": 38, "N 2p": 34, "Br 4p": 7, "O 2p": 5, "H 1s": 4, "Zn 3d": 4, "S 3p": 1, "the rest": 6}, "shares_of_the_lowest_empty_state_percent": {"S 3p": 18, "H 1s": 17, "C 2p": 14, "O 2p": 9, "N 2p": 3, "Br 4p": 1, "the rest": 39}}, "ground_state": {"method": "r²SCAN+rVV10", "program": "our DFT code", "energy_above_hull_meV_per_atom": 166, "magnetic_order": "none"}, "notes_on_the_results": {"notes": ["What a shell has below the lowest energy that is counted, as in the 2s bands of N, O and F, is left out, so its count can be short. That limit may run through a band here, so the marks and centres of N 2p may depend on it."]}, "run_times": {"this_property": ["Our DFT code, r²SCAN+rVV10 single point with density of states (64 atoms, 36 k-points, 336-point k-mesh for the density of states): 2.6 min on 16 vCPUs (AMD EPYC)."]}}